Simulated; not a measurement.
{"formula": "Sr3Au9Ga2", "space_group": "Immm", "property": "plasma frequency and Fermi velocity", "method": {"name": "r²SCAN", "program": "The DFT code and BoltzTraP2 26.3.1", "known_error": "In our tests on 28 metals, its plasma frequencies missed the measured ones by 13% in the median and were mostly too high, most of all in the magnets Fe and FeSn, at 1.7 and 2.6 times the measured."}, "notes": ["BoltzTraP2 interpolated the bands from 2022 irreducible k-points. The sums over the Fermi surface are at 300 K, without spin–orbit coupling. The plasma frequency is Drude's, unscreened. All electrons are taken to have one mean free path λ, which isn't calculated. Correlations that make electrons heavier are left out."], "structure": {"cell": {"a": 4.526, "b": 10.36, "c": 13.155}, "sites": [["Sr", "2a", 0, 0, 0], ["Sr", "4i", 0, 0, 0.3082], ["Au", "2d", 0.5, 0, 0.5], ["Au", "8l", 0, 0.2842, 0.1228], ["Au", "8l", 0, 0.3664, 0.3337], ["Ga", "4h", 0, 0.227, 0.5]], "relaxed_in": "r²SCAN", "starting_structure": "a calculated one from the Alexandria database"}, "values": {"plasma_frequency_eV": 4.28, "rms_fermi_velocity_1e5_m_per_s": 6.84, "resistivity_times_mean_free_path_1e-16_ohm_m2": 19.6, "lowest_plasma_frequency_eV": 3.79, "highest_plasma_frequency_eV": 5.09, "resistivity_times_mean_free_path_along_best_axis_1e-16_ohm_m2": 14.4, "resistivity_times_mean_free_path_along_worst_axis_1e-16_ohm_m2": 24.1}, "ground_state": {"method": "r²SCAN", "program": "dft", "energy_above_hull_meV_per_atom": 53, "magnetic_order": "none"}, "notes_on_the_results": {"notes": ["The plasma frequency is 5.09 eV along a, 3.83 along c and 3.79 along b, with a root mean square of 4.28. On their own k-mesh, these sums have 0.33 states per eV and atom at the Fermi level.", "The resistivity times λ is 14.4 × 10⁻¹⁶ Ω m² along a, 23.7 along b and 24.1 along c, with a harmonic mean of 19.6."]}, "run_times": {"this_property": ["r²SCAN single point with band energies, 12 runs (14 atoms, 135 k-points): from 10 s (bands at 54 k-points) to 63 s (bands at 282 k-points) on 16 vCPUs, summing to 7.4 min.", "BoltzTraP2, band interpolation and Boltzmann transport, 5 runs (14 atoms, 7 bands): from 7 s (120 irreducible k-points) to 41 s (2,022 irreducible k-points) on 4 vCPUs (AMD EPYC), summing to 75 s.", "Together these used 2.0 vCPU-hours."]}}